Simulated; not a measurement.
{"formula": "Pt8GaSi2", "space_group": "C2/m", "property": "optical response and colour of a metal", "method": {"name": "r²SCAN", "program": "dft", "known_error": "In our tests on 21 metals, its reflectance near 633 nm missed the measured one by 4 percentage points in the median, but by 19 to 28 in copper, TiN and AuAl₂, and in an earlier test by 38 in VN."}, "notes": ["The spectrum is that of independent particles, without local fields or spin–orbit coupling. The free electrons' damping isn't calculated, but taken as 0.1 eV. The transitions between bands are smeared by 0.1 eV, and their lifetimes, which would smooth peaks and dips, are left out.", "A reflectance is a flat surface's at normal incidence, and the colour is that of its mirror reflection in daylight. They and ε are means over polarisations. The film is free-standing and has that mean ε, and the sunlight is AM1.5G. The sphere is far smaller than the wavelength, and a value for a range is a mean over photon energy.", "The lowest plasmon is taken as the first energy at which ε₁ rises through zero with an ε₂ under 2, or under 5 if that zero is sharp. The strongest peak of energy loss can lie far higher. Over 8 eV ε₁ often grazes zero, so the plasmon can be many eV wide, and another zero could have counted. Its energy hasn't been tested against measurement."], "structure": {"cell": {"a": 12.913, "b": 4.037, "c": 6.918, "beta": 98.99}, "sites": [["Pt", "4i", 0.0594, 0, 0.6734], ["Pt", "4i", 0.1928, 0, 0.0683], ["Pt", "4i", 0.3165, 0, 0.4378], ["Pt", "4i", 0.437, 0, 0.7966], ["Ga", "2a", 0, 0, 0], ["Si", "4i", 0.2469, 0, 0.7429]], "relaxed_in": "r²SCAN", "starting_structure": "a calculated one from the Alexandria database"}, "values": {"unscreened_plasma_energy_of_free_electrons_eV": 6.51, "least_unscreened_plasma_energy_over_polarisations_eV": 6.35, "polarisation_of_plasmon_and_onset": "none, as they are those of the mean ε", "lowest_plasmon_eV": 19.74, "interband_onset_eV": null, "reflectance_percent": {"450 nm": 60, "550 nm": 63, "633 nm": 64, "650 nm": 64}, "permittivity_at_633_nm": {"ε1": -9.0, "ε2": 22}, "interband_ε2": {"0.5 eV": 91, "0.75 eV": 36, "1 eV": 22, "1.25 eV": 17, "1.5 eV": 19, "2 eV": 21, "3 eV": 12, "5 eV": 6.1}, "plasmonic_quality_−ε1/ε2_at_633_nm": 0.41, "colour_CIELAB": {"L*": 83, "a*": -1, "b*": 3, "C*": 3}, "sunlight_absorbed_by_an_opaque_piece_percent": 30, "daylight_through_a_10_nm_film_percent": 21, "width_of_hyperbolic_range_eV": 0.0, "absorption_of_a_small_sphere_in_water_um2_per_um3": {"400 to 700 nm": 16, "700 to 1350 nm": 4.6}, "mean_interband_ε2_from_800_to_2500_nm": 30}, "ground_state": {"method": "r²SCAN", "program": "dft", "energy_above_hull_meV_per_atom": 77, "magnetic_order": "none"}, "notes_on_the_results": {"notes": ["The free electrons' plasma energy is 6.51 eV (6.7 along a, 6.5 along b and 6.3 perpendicular to the ab plane). The mean ε₁ first rises through zero at 7.97 eV, but with an ε₂ of 3.5 that is too damped to count as a plasmon. With such a loss a zero counts only if its width is under a fifth of its energy, and this one's width is more than that energy. The lowest zero that is sharp, or has little loss, is the plasmon at 19.74 eV.", "Up to 8 eV, the mean ε₂ of the transitions between bands has a local peak of 23 at 1.8 eV. It is already over 1 at 0.3 eV, the lowest energy that is looked at, so no onset is given. A clear window, in which it stays under 1 just above the plasmon, is looked for only where the plasmon lies under 5 eV.", "At 633 nm, depending on the polarisation, the reflectance runs from 62 to 67%, a contrast of 5 points.", "The absorption of a small sphere of it in water has no strong, clear peak between 0.5 and 5 eV, but rises to 78 μm² per μm³ by 5 eV. The sphere's plasmon needs ε₁ near −3.5 and a small ε₂.", "From 7.89 eV to 8 eV, the highest that is looked at, ε₁ is negative for one polarisation and positive for another. But to count as hyperbolic it has to be larger in size than ε₂ in both, and no such range is 0.05 eV wide. Within that stretch it comes nearest at 7.95 eV, where ε is −0.05 + 3.6i along b and 0.06 + 3.4i at 28° from c."]}, "run_times": {"this_property": ["r²SCAN single point with independent-particle optics (11 atoms, 384 k-points, 178 bands, k·p interpolation between the k-points): 2.7 min on 16 vCPUs (Intel Xeon)."]}}